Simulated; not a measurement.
{"formula": "Bi7O5F11", "space_group": "C2", "property": "vacancy", "of": {"defect": "Bi vacancy", "site": ["Bi", "2a", 0, 0, 0], "charge": 0}, "method": {"name": "r²SCAN supercell, relaxed in a fixed cell", "program": "dft", "known_error": "In 25 pure metals the vacancy's energy was 0.3 eV from the measured one on average and up to 1.1 eV off, and five vacancies other than O's in compounds with a gap were 0.2 to 1.1 eV too low; no alloy or metallic compound was checked, and of magnetic compounds only two oxides, whose O vacancies were 0.3 and 0.9 eV too high."}, "notes": ["It is in a supercell of 69 atoms that repeats every 10.7 Å.", "In the compound the chemical potential of Bi is at most its element's, and wherever it is lower, the vacancy costs less by as much.", "Only the neutral defect was calculated, though in a crystal with a gap a charged one may cost less.", "An element's sites are numbered in the order in which the structure lists them.", "The values leave out spin–orbit coupling.", "The remaining notes are on the crystal's structure and ground state.", "With spin–orbit coupling a gap in r²SCAN is usually too narrow, so it needn't be nearer the real one than the gap without."], "caution": "Some of these results are doubtful; see the notes after them.", "values": {"formation_energy_with_its_atom_put_in_its_element_eV": 6.04, "the_same_with_no_atom_moved_eV": 9.45, "element_as": "rhombohedral Bi (space group R-3m)", "change_of_net_moment_muB": 1.0}, "structure": {"cell": {"a": 13.547, "b": 5.536, "c": 9.178, "beta": 95.73}, "sites": [["Bi", "2a", 0, 0, 0], ["Bi", "4c", 0.0693, 0.6078, 0.7119], ["Bi", "4c", 0.1251, 0.0232, 0.4206], ["Bi", "4c", 0.193, 0.5953, 0.1392], ["O", "2b", 0, 0.8096, 0.5], ["O", "4c", 0.0573, 0.8233, 0.2257], ["O", "4c", 0.107, 0.7295, 0.9499], ["F", "2b", 0, 0.3037, 0.5], ["F", "4c", 0.0578, 0.3321, 0.2169], ["F", "4c", 0.1418, 0.972, 0.6918], ["F", "4c", 0.179, 0.2434, 0.981], ["F", "4c", 0.1894, 0.6587, 0.4643], ["F", "4c", 0.2439, 0.9671, 0.2419]], "relaxed_in": "r²SCAN", "starting_structure": "a measured one from the Crystallography Open Database"}, "ground_state": {"method": "r²SCAN", "program": "dft", "energy_above_hull_meV_per_atom": 0, "magnetic_order": "none"}, "notes_on_the_results": {"notes": ["Of the sites that DFT relaxed, the cheapest is Bi1.", "Relaxing moves the nearest atoms: 4 O by 0.14 Å outwards on average. That counts only the distance from the site, and the whole move is up to 1.18 Å. The distances that shorten by 0.4 Å or more, to under 3.6 Å, are 1 O–O from 3.13 to 1.30 Å, 1 Bi–F from 3.01 to 2.48 Å, 2 Bi–O from 4.13 to 3.29 Å, 2 Bi–O from 4.33 to 3.45 Å, 2 Bi–O from 4.16 to 3.47 Å, 4 F–O from 3.40 to 2.81 Å and 3 more, which may include new bonds. Further out, 2 F move by 0.7 to 0.9 Å.", "The crystal's gap in r²SCAN is 4.53 eV, and the vacancy leaves 1.0 electrons in it, about 0.3 eV above the valence band, and 1.0 electrons in it, about 0.7 eV above the valence band, and 1.0 empty states in it, about 2.3 eV above the valence band.", "Many real oxides, nitrides and halides trap a hole on one or two anions beside a cation's vacancy, and a functional without exact exchange tends to spread it. So such a vacancy's empty levels may lie much deeper in the gap, and nothing here shows that it is a shallow acceptor.", "One Bi lies 6.8 Å away, about as far as the supercell reaches, yet its bond to one F, which is 4.2 Å from the defect, goes from 2.63 to 2.48 Å. So the distortion may be that of the defect and its copies together, and a lone one's may differ. A learned potential (PET-OMat) gave DFT its first guess. It also pushed the atoms around this vacancy to look for other minima, and the lowest that it reached in that way led DFT to the same energy as another starting structure. Eight further starting structures for DFT, on one of the sites, had a new bond between two of the vacancy's anions, or one anion moved into the empty site. Those gave no clearly lower form. Also relaxed: Bi1 from a starting structure with bonded anions, 0.63 eV higher (its largest move is O's 1.24 Å, its shortest new contact is O–O at 1.31 Å and its highest filled level lies about 1.0 eV above the valence band); Bi1 from a starting structure with bonded anions, 0.93 eV higher (its largest move is O's 1.53 Å, its shortest new contact is O–O at 1.32 Å and its highest filled level lies about 1.1 eV above the valence band); Bi1 from the undistorted crystal, 1.99 eV higher (its largest move is F's 0.83 Å and its shortest new contact is Bi–F at 2.12 Å); Bi1 from a starting structure with an anion in the empty site, 2.65 eV higher; Bi1 from a starting structure with bonded anions, 3.42 eV higher. Further sites were relaxed only with that potential, which puts Bi4, Bi3 and Bi2 higher, though it can misrank them.", "The remaining notes are on the crystal's structure and ground state.", "Without spin–orbit coupling, a wide gap in r²SCAN of an oxide of Bi is typically within about 10% of the measured edge of absorption."]}, "run_times": {"this_property": ["The learned potential PET-OMat, relaxations of a supercell with a vacancy (68 atoms, 4 defect positions): 96 s on 16 vCPUs (AMD EPYC).", "r²SCAN relaxation in a fixed cell, 23 runs (8 k-points): from 46 s (69 atoms, 9 steps) to 3.0 min (68 atoms, spin-polarised, 18 steps) on 16 vCPUs, summing to 38 min.", "r²SCAN single point, 26 runs: from 16 s (23 atoms, 81 k-points) to 98 s (68 atoms, 3×3×3 k-mesh, spin-polarised) on 16 vCPUs (AMD EPYC), summing to 18 min.", "r²SCAN single point (23 atoms, 24 k-points): 18 s on 4 vCPUs (AMD EPYC).", "Together these used 15 vCPU-hours.", "Its runs, timed or not, include those on the perfect crystal, but not any shared ones behind its element's energy."]}}